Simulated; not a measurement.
{"formula": "AgPdRhF6", "space_group": "P4_2nm", "property": "refractive index and optical absorption", "method": {"name": "r²SCAN by independent particles, moved to HSE06's gap, without excitons, local fields, phonons or spin–orbit coupling", "program": "dft", "known_error": "We have no test on magnets, and in our tests on 54 other crystals with direct gaps over 1.2 eV, it missed the refractive index measured below the gap by 3% on average."}, "notes": ["The onsets share the error of HSE06's gap. In our one test on a magnet of a 4d or 5d metal HSE06's gap was about 2 eV wider than the measured one, and in 44 magnetic insulators of 3d metals it missed by 0.7 eV on average.", "The remaining notes are on the crystal's structure and ground state.", "r²SCAN can choose the wrong magnetic order, or give one to a crystal that really has none."], "caution": "Some of these results are doubtful; see the notes after them.", "structure": {"cell": {"a": 5.005, "c": 10.162}, "sites": [["Ag", "2a", 0, 0, 0], ["Pd", "2a", 0, 0, 0.3292], ["Rh", "2a", 0, 0, 0.6656], ["F", "4c", 0.1763, 0.1763, 0.5123], ["F", "4c", 0.1914, 0.1914, 0.8109], ["F", "4c", 0.2184, 0.2184, 0.1719]], "relaxed_in": "r²SCAN", "starting_structure": "a calculated one from the Alexandria database"}, "values": {"refractive_index_at_long_wavelengths": 2.06, "electronic_permittivity": 4.25, "refractive_index_at_589_nm": 3.01, "refractive_index_at_589_nm_by_polarisation": {"across c": 3.09, "along c": 2.87}, "birefringence_at_long_wavelengths": 0.015, "birefringence_at_589_nm": 0.238, "abbe_number": null, "onset_of_direct_absorption_at_1_per_μm_eV": 2.0, "onset_above_band_gap_eV": 0.01, "onset_of_direct_absorption_at_10_per_μm_eV": 2.11, "direct_absorption_at_589_nm_per_μm": 9.4, "efficiency_of_an_ideal_solar_cell_0.5_μm_thick_by_direct_absorption_percent": 22.7}, "ground_state": {"method": "r²SCAN", "program": "dft", "energy_above_hull_meV_per_atom": 41, "magnetic_order": "antiferromagnetic"}, "notes_on_the_results": {"notes": ["Every transition is moved up by 1.34 eV, which makes the least direct gap 2.00 eV, as in HSE06. That is also its band gap, to within 0.02 eV.", "The transition across r²SCAN's least direct gap is weak: its Kane energy 2|p|²/m is 0.02 eV, as a mean over polarisations (0.02 across c and 0.00 along c). No transition at that point up to 3.0 eV higher has a mean Kane energy of 1 eV.", "The polarisations' onsets lie close together: their spread, from where one reaches 1 per μm to where all do, is 0.04 eV.", "Up to 9 eV, the mean ε₂, smoothed by 0.1 eV, has peaks of 4.4 at 2.4 eV, 3.9 at 3.7 eV, 1.8 at 5.4 eV and 3.2 at 8.7 eV.", "Light of 589 nm lies above the direct gap, so the index there is the real part of a complex one, which we haven't tested and which can change fast with the wavelength. The mean index doesn't rise from 656 nm to 486, where it is 2.49 and 1.65, so it has no Abbe number.", "Sunlight (AM1.5G) offers 14.9 mA/cm² above the band gap of 1.99 eV, of which a film 500 nm thick on a mirror, with no reflection at its front, absorbs 14.6. With only the radiative loss of a perfect absorber with that gap, a film's efficiency would be 22.7%. That is as uncertain as the absorption near the edge.", "The shift exceeds the gap that it corrects, so the strength of the absorption near the edge is uncertain. Where that absorption is strong, the index is uncertain too, even at long wavelengths. In a magnet one shift for all transitions is crude, and those within an ion's own shell, which colour many such crystals, are missing.", "The order of its spins splits polarisations that the given structure makes alike, so the spread of the onsets is unsure, and the birefringence may owe something to that order.", "The remaining notes are on the crystal's structure and ground state.", "Without a U, the gap in r²SCAN of a compound with moments on an open d shell can be several times too narrow."]}, "run_times": {"this_property": ["HSE06 single point with band energies (36 atoms, 12 k-points, bands at 7 k-points, spin-polarised): 76 s on 32 vCPUs (AMD EPYC).", "r²SCAN single point with independent-particle optics (36 atoms, 72 k-points, 341 bands, k·p interpolation between the k-points, spin-polarised): 3.8 min on 16 vCPUs (AMD EPYC).", "r²SCAN single point with independent-particle optics (36 atoms, 72 k-points, 1 k-point for the optics, 86 empty bands, spin-polarised): 3.9 min on 16 vCPUs (AMD EPYC).", "Together these used 2.7 vCPU-hours."]}}